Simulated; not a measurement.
{"formula": "CuZr2S4", "space_group": "Fd-3m", "property": "surface energy and work function", "of": {"face": "(1 1 0)", "terminations": ["ZrS1.5 (out of ZrS2), with CuZrS2 at 1.84 Å beneath it as cut", "0.5 S (out of ZrS2), with CuZrS2 at 1.82 Å beneath it as cut"]}, "method": {"name": "r²SCAN on a slab", "program": "dft", "known_error": "In our r²SCAN tests, work functions were 0.2 eV too low on average and up to 0.7 (37 faces of 16 crystals), and five elements' mean surface energies within 21% of measurement; compounds' are untested."}, "notes": ["The surface stress is rough: in our test on one face of a metal, it went from 0.8 to 1.9 N/m with the mesh and the thickness.", "The cut shares one plane's atoms unevenly between the two sides, and a face that ends in a whole plane can have very different values.", "The cut breaks 9.1 Zr–S (2.59 Å) and 3.9 Cu–S (2.28 Å) bonds per nm², for the two new faces together.", "The slab's two sides differ, so its energy and stress are their means, and any pair of numbers is in the order of the terminations.", "The slab is bare and stoichiometric. A learned potential (PET-OMat) chose its cut and starting positions, from which r²SCAN relaxed it, with its middle held. A reconstruction may have been missed, and no other thickness was tried."], "structure": {"origin_choice": 2, "cell": {"a": 10.405}, "sites": [["Cu", "8a", 0.125, 0.125, 0.125], ["Zr", "16d", 0.5, 0.5, 0.5], ["S", "32e", 0.2514, 0.2514, 0.2514]], "relaxed_in": "r²SCAN", "starting_structure": "a calculated one from the Materials Project", "slab": {"atoms": 42, "thickness_A": 11.0, "surface_cell": {"a": 7.36, "b": 10.4, "gamma": 90.0}}}, "values": {"mean_surface_energy_J_per_m2": 0.99, "work_function_eV": [3.97, 5.01], "mean_tensile_surface_stress_averaged_over_directions_N_per_m": -0.2, "outer_atoms_move_out_from_slab_middle_A": [{"S": {"least": 0.03, "greatest": 0.44}, "Zr": -0.38}, {"S": -0.12}]}, "ground_state": {"method": "r²SCAN", "program": "dft", "energy_above_hull_meV_per_atom": 0, "magnetic_order": "none"}, "notes_on_the_results": {"notes": ["Another cut of this face gives 1.01 J/m², as the mean of its two sides.", "Another cut of this face gives 1.01 J/m²."]}, "run_times": {"this_property": ["The learned potential PET-OMat, first guess at the structure, which DFT may not use (14 atoms): 11 s on 4 vCPUs (AMD EPYC).", "The learned potential PET-OMat, screening and relaxations of candidate slabs, 3 runs (at most 112 atoms): from 86 s (1 face) to 6.1 min (8 faces) on 16 vCPUs (AMD EPYC), summing to 9.5 min.", "r²SCAN relaxation in a fixed cell, 7 runs (cell with vacuum): from 25 s (28 atoms, 25 k-points, 5 steps) to 92 s (42 atoms, 20 k-points, 7 steps) on 16 vCPUs (AMD EPYC), summing to 7.3 min.", "r²SCAN single point, 10 runs: from 26 s (28 atoms, 64 k-points, cell with vacuum) to 2.4 min (28 atoms, 440 k-points) on 16 vCPUs (AMD EPYC), summing to 11 min.", "r²SCAN single point, 2 runs (14 atoms): 73 s (704 k-points) and 86 s (832 k-points) on 4 vCPUs (AMD EPYC).", "Together these used 7.6 vCPU-hours.", "These runs were for 7 cuts of its faces together."]}}